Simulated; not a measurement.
{"film": "amorphous In–Ga–Zn oxide (In:Ga:Zn = 1:3:6)", "defect": "two H in an oxygen vacancy", "method": "Plane-wave PAW DFT in VASP 6.6.1, with the potentials In_d, Ga_d_GW, Zn, O and H, at 450 eV, in a periodic amorphous cell of about 72 metal atoms, made self-consistent at the one k-point (¼, ¼, ¼). Each run begins with a rough one in PBEsol, which in a charged cell gives a BRMIX warning, as it starts from neutral atoms. Every run is a single point at a structure that r²SCAN relaxed in our DFT code, in a cell that a learned potential had quenched. A defect's structure is a minimum from a search about one site. It needn't be the lowest there, nor its charge the stable one. The cell has one defect for about 100 O, and a uniform background cancels any charge. Its O are matched to the perfect film's by the least movement, which also names any vacant site, and a distance from the defect is from the nearest of that site and its H. r²SCAN and LAK are meta-GGAs, and HSE06 is a screened hybrid. A shift is a core electron's binding energy, as XPS sees it, less its element's mean in the perfect cell. An initial-state shift has no hole, and is that of the depth of r²SCAN's 1s level, for the metals too. A shift with the hole comes from the cost in total energy of taking an electron from one atom's O 1s, In 3d, Ga 2p or Zn 2p shell and out of the cell, while the valence electrons relax, without spin, and the atoms and the other core electrons are held. That cost less the 1s level's depth is set against its mean over eight O, or two atoms of that metal, drawn at random from the perfect cell, and the difference is added to the initial-state shift. A defect's cell is aligned with the perfect one on the levels of the half of the atoms that lie furthest from the defect. The atoms described are any hydroxyl's O, the nearest metal to any H on metal and, where electrons are trapped, the nearby metal or pair of metals whose spheres gain most s electrons in r²SCAN. Beside an H, those must also match the metals that hold the electrons in our DFT code. If that leaves no O or no metal, the most changed one is added, which is that within 4 Å whose 1s level the defect moves most, up or down. In, Ga and Zn count as bonded to O within 2.65, 2.35 and 2.5 Å, and to H within 2.45, 2.2 and 2.25, and H to O within 1.3.", "film's_making": "The film is modelled by 8 cubic, periodic and stoichiometric cells of 154 atoms, with no surface and no hydrogen of their own. A learned potential cooled each from a melt, at 10 K/ps from 1,900 to 700 K, at no pressure. r²SCAN relaxed the cells to zero pressure, though a cube keeps a shear stress of about 1 GPa, and aged them: it put a vacancy (neutral, and +2) or a proton at each O, or a hydride beside each metal atom, relaxed, undid that and relaxed again, and kept any form that was over 0.04 eV lower with no O–O or metal–metal bond. A wider search can still find lower ones. A sputtered or ALD film isn't made so, and its structure may differ.", "known_errors": "An initial-state shift can have the wrong sign beside a defect: in our first 450 or so defects, r²SCAN's hole added 0.4 to 1.0 eV at a hydroxyl, and took 0.3 to 1.0 eV from a metal with trapped electrons, 0.2 ± 0.1 from a hydride's metal and 0.1 ± 0.2 from an O beside a vacancy. Beside a charged defect that was alone, with no free carriers, the shifts would be roughly 0.2 eV higher for each positive charge and lower for each negative one, which can be 100% of them, and that isn't added. The few drawn atoms leave the zero of the shifts with a hole unsure by about 0.04 eV, or 8% of a shift of 0.5 eV. In five defects' cells, a cutoff of 600 eV or four k-points moved r²SCAN's shifts by at most 0.01 eV, or 2% of their mean size. Between gases, such shifts were within about 5% of those of PySCF with all electrons, though each metal had only two or three gases. No larger cell was tried, and no second code has repeated a film.", "lab_check": "Against hydroxyls' measured O 1s shifts in eight crystalline hydroxides and oxyhydroxides, r²SCAN's were 14% (0.16 eV) off on average, mostly too small, which passes our bar of 25%. LAK's and HSE06's were 12% off. In amorphous InGaZnO₄, ZnGa₂O₄ and ZnAl₂O₄, seven separations of O 1s from a metal's line, less the same in that metal's own oxide, were 92% (0.23 eV) off in r²SCAN, which misses that bar, though the sources themselves scatter by 0.1 to 0.3 eV. The shifts of metal–metal bonds in GaSe and InSe had the right sign and were 33% too small, but are too few for a test. No shift at a vacancy or a hydride was checked.", "series": "XPS shifts: pairs of H in oxygen vacancies in amorphous In–Ga–Zn oxide (In:Ga:Zn = 1:3:6)", "cell": {"name": "cell 5, site 106", "atoms_with_no_defect": "In7 Ga21 Zn42 O84", "side_Å": 12.36, "film's_density_g/cm³": 5.44}, "charge": "0", "hydrogen_is": "two H on metals", "metals_about_the_vacant_site_in_the_perfect_film": "GaZn3", "atoms_within_4_Å_of_the_defect_or_described_below,_by_their_numbers_in_this_cell,_xyz_in_Å": "the vacant site: -1.68 0.92 -1.25; H 153: 0.00 0.00 0.00; H 154: -1.64 0.55 -1.67; Ga 24: -2.74 1.50 -2.36; Zn 29: -0.83 1.38 0.68; Zn 28: -1.77 -1.15 -1.25; In 3: 1.69 0.63 -0.63; O 92: -1.96 -1.23 0.63; O 114: -3.52 2.55 -1.10; O 110: 0.51 2.43 -0.40; Zn 67: -0.27 3.02 -2.15; O 118: -1.73 2.63 -3.48; Zn 56: 0.65 0.03 2.74; O 143: 2.18 0.72 1.63; O 147: -4.06 0.55 -3.19; O 93: -3.01 -1.77 -2.74; O 102: 0.59 -1.81 2.20; O 126: -1.21 0.78 2.55; O 86: 1.31 0.15 -2.69; O 91: 2.81 -1.15 -0.27; O 103: -0.49 -2.31 -2.17; Zn 52: -0.99 -2.84 1.31; Zn 39: 2.02 -2.43 1.03; O 129: -1.71 3.09 1.30; Ga 11: -2.65 -0.32 2.08; Zn 51: -2.70 3.99 -0.11; O 117: -1.48 -0.14 -5.08; Ga 17: 0.95 -1.60 -3.03; O 111: -4.11 0.65 1.45; Ga 7: -2.57 -1.47 -4.56; O 79: -1.02 4.55 -1.13; Zn 30: -4.88 -1.13 -2.57; Zn 40: -1.56 1.78 -5.36; Zn 55: 2.38 2.55 1.92; O 133: -4.93 -1.47 -0.67; O 96: 3.39 1.73 -1.23", "atoms": [{"line": "O 1s of atom 111", "is": "the most changed O within 4 Å", "neighbours_(and_how_many_O_each_metal_has)": "Ga at 1.85 Å (4 O), Ga at 1.86 Å (4 O), Zn at 1.95 Å (4 O)", "from_the_defect_Å": 3.64, "in_the_perfect_film": "Ga at 1.86 Å (4 O), Ga at 1.88 Å (4 O), Zn at 1.90 Å (4 O)", "moved_from_there_Å": 0.14, "initial-state_shift_in_r²SCAN_eV": 0.14, "of_which_the_change_from_the_perfect_film_eV": -0.33, "shift_with_the_hole_eV": {"r²SCAN": 0.37, "LAK": 0.39, "HSE06": 0.37}}, {"line": "Zn 2p of atom 29", "is": "the nearest metal to an H on metal", "neighbours": "O at 2.01, 2.01 and 2.02 Å; H at 1.75 Å; nearest metal Ga at 2.86 Å", "from_the_defect_Å": 1.75, "in_the_perfect_film": "O at 1.94, 2.00, 2.02 and 2.03 Å; nearest metal Ga at 2.74 Å", "moved_from_there_Å": 0.48, "initial-state_shift_in_r²SCAN_eV": 0.89, "of_which_the_change_from_the_perfect_film_eV": 0.66, "shift_with_the_hole_eV": {"r²SCAN": 0.58, "LAK": 0.62, "HSE06": 0.55}}, {"line": "Ga 2p of atom 24", "is": "the nearest metal to an H on metal", "neighbours": "O at 1.82, 1.83 and 1.88 Å; H at 1.61 Å; nearest metal Zn at 2.91 Å", "from_the_defect_Å": 1.61, "in_the_perfect_film": "O at 1.83, 1.83, 1.85 and 1.91 Å; nearest metal Zn at 2.87 Å", "moved_from_there_Å": 0.4, "initial-state_shift_in_r²SCAN_eV": 0.27, "of_which_the_change_from_the_perfect_film_eV": 0.48, "shift_with_the_hole_eV": {"r²SCAN": 0.09, "LAK": 0.09, "HSE06": 0.08}}], "other_atoms_within_4_Å": {"columns": "the atom (and its neighbours), its distance from the defect in Å, its initial-state shift in r²SCAN, and the change in that from the perfect film, in eV", "rows": ["Zn 28 (3 O and 1 H, was 4 O) 1.76 0.68 0.65", "In 3 (5 O and 1 H, was 5 O) 1.91 -0.38 -0.34", "O 92 (GaZn2) 2.40 -0.45 -0.10", "O 114 (Ga2Zn) 2.46 -0.25 -0.06", "O 110 (In2Zn2) 2.52 -0.19 -0.11", "Zn 67 (4 O, was 5 O) 2.68 0.13 0.23", "O 118 (GaZn3) 2.76 0.55 0.25", "Zn 56 (4 O) 2.81 -0.08 0.01", "O 143 (InZn3) 2.82 -0.04 -0.15", "O 147 (Ga2Zn) 2.86 -0.02 0.13", "O 93 (InGaZn2) 2.90 0.10 0.01", "O 102 (Zn4) 2.91 -0.38 0.00", "O 126 (GaZn3) 2.93 0.26 -0.04", "O 86 (InGaZn) 2.99 -0.36 -0.31", "O 91 (InGaZn2) 3.04 -0.32 -0.22", "O 103 (InGaZn2) 3.13 -0.24 -0.23", "Zn 52 (5 O) 3.28 -0.07 0.02", "Zn 39 (4 O) 3.33 -0.30 -0.07", "O 129 (InZn3) 3.35 -0.20 0.09", "Ga 11 (4 O) 3.38 -0.16 -0.19", "Zn 51 (4 O) 3.43 -0.18 0.05", "O 117 (GaZn2) 3.49 -0.25 -0.03", "Ga 17 (4 O) 3.56 -0.30 -0.21", "Ga 7 (4 O) 3.65 0.04 -0.03", "O 79 (InZn3) 3.69 -0.30 -0.04", "Zn 30 (4 O) 3.76 0.10 0.08", "Zn 40 (5 O, was 4 O) 3.89 -0.02 0.06", "Zn 55 (3 O) 3.98 0.32 0.02", "O 133 (GaZn2) 3.99 -0.19 -0.05", "O 96 (InGaZn) 4.00 -0.20 -0.05"]}, "initial-state_shifts_in_r²SCAN_of_the_cell's_83_O": {"mean_change_from_the_perfect_film_of_the_18_within_4_Å_eV": -0.07, "greatest_eV": {"here": 0.98, "at_the_same_sites_in_the_perfect_film": 1.12}, "number_over_+0.8_eV": {"here": 1, "at_the_same_sites_in_the_perfect_film": 2}}, "mean_seconds_for_one_hole_on_16_vCPUs,_with_the_last_two_starting_from_r²SCAN's_orbitals": {"the start in PBEsol": 157, "r²SCAN": 218, "LAK": 267, "HSE06": 1951}, "run_times": ["r²SCAN ground state, with core levels and field gradients, in VASP, 2 runs (154 to 155 atoms): 426 to 549 s each on 16 vCPUs (AMD EPYC).", "single points with a core hole in r²SCAN, then LAK, then HSE06, in VASP, 3 runs (155 atoms): 2,149 to 2,915 s each on 16 vCPUs (AMD EPYC, Intel Xeon).", "LAK ground state, with core levels and field gradients, in VASP (155 atoms): 611 s on 16 vCPUs (AMD EPYC).", "HSE06 ground state, with core levels and field gradients, in VASP (155 atoms): 1,676 s on 16 vCPUs (Intel Xeon)."]}